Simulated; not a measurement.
{"formula": "Pb2SnS3", "space_group": "Imm2", "property": "effective masses", "method": {"name": "r²SCAN+rVV10 without spin–orbit coupling or phonons, as the bare bands' conductivity masses, averaged over each edge's carriers at 300 K", "program": "The DFT code and BoltzTraP2 26.3.1", "known_error": "In our tests on two lead chalcogenides, of whose gaps spin–orbit coupling takes much, masses without it were about four times the measured ones or more."}, "notes": ["A carrier's mass is the harmonic mean over directions.", "The distance to the next band is the least at one k-point, among the states within 0.1 eV of the edge.", "Coordinates of k are in the reciprocal axes of the conventional cell.", "The remaining notes are on the crystal's structure and ground state.", "Without spin–orbit coupling, the gap in r²SCAN+rVV10 of a compound of Pb, Bi or Po can be far wider than the real one, as it is in PbTe and Bi₂Te₃.", "With spin–orbit coupling a gap in r²SCAN+rVV10 is usually too narrow, so it needn't be nearer the real one than the gap without."], "caution": "Some of these results are doubtful; see the notes after them.", "structure": {"cell": {"a": 5.892, "b": 12.486, "c": 4.178}, "sites": [["Pb", "4d", 0, 0.3328, 0], ["Sn", "2a", 0, 0, 0.0127], ["S", "2b", 0, 0.5, 0.4853], ["S", "4d", 0, 0.1616, 0.4789]], "relaxed_in": "r²SCAN+rVV10", "starting_structure": "a calculated one from the Alexandria database"}, "values": {"electron_mass_mₑ": 0.16, "electron_masses_by_direction_mₑ": {"along b": 0.13, "along a": 0.16, "along c": 0.2}, "electron_density_of_states_mass_mₑ": 0.24, "effective_density_of_conduction_states_at_300_K_per_cm3": 2.9e+18, "conduction_bottom_at": "zone-boundary point k = (0.5, 0.5, 0)", "distance_to_the_next_conduction_band_eV": 1.3, "hole_mass_mₑ": 0.13, "hole_masses_by_direction_mₑ": {"along a": 0.12, "along b": 0.13, "along c": 0.14}, "hole_density_of_states_mass_mₑ": 0.19, "effective_density_of_valence_states_at_300_K_per_cm3": 2.1e+18, "valence_top_at": "zone-boundary point k = (0.5, 0.5, 0)", "distance_to_the_next_valence_band_eV": 1.32}, "ground_state": {"method": "r²SCAN+rVV10", "program": "dft", "energy_above_hull_meV_per_atom": 35, "magnetic_order": "none"}, "notes_on_the_results": {"notes": ["Spin–orbit coupling, which is left out, takes much of HSE06's gap, so the real masses may be far from these, and even several times lighter.", "Spin–orbit coupling may invert these bands, which would make these masses false."]}, "run_times": {"this_property": ["r²SCAN+rVV10 single point with band energies (6 atoms, 144 k-points, bands at 65 k-points): 17 s on 4 vCPUs (Intel Xeon).", "r²SCAN+rVV10 single point with band energies, 5 runs (6 atoms, 144 k-points): from 6 s (bands at 172 k-points) to 17 s (bands at 320 k-points) on 16 vCPUs, summing to 59 s.", "BoltzTraP2, band interpolation and Boltzmann transport (6 atoms, 2 bands, 733 irreducible k-points): 23 s on 4 vCPUs (AMD EPYC).", "Together these used 18 vCPU-minutes."]}}